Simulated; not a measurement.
{"formula": "Cu3Al", "space_group": "Pmmn", "property": "dilute substitutional solute", "of": {"solute": "As"}, "method": {"name": "r²SCAN supercell, relaxed in a fixed cell and corrected for its strain", "program": "dft", "known_error": "In pure non-magnetic metals, plain r²SCAN missed 22 measured heats of solution by 0.13 eV on average and up to 0.5, 32 changes of volume by 0.6 Å³ and up to 3.8, with transition metals' the worst, and 18 bindings with a vacancy by 0.07 eV and up to 0.2, and all three heats at saturation were 0.3 to 0.7 eV too high; no compound was checked."}, "notes": ["One atom of As took the place of one of Al or Cu in a supercell of 64 atoms that repeats every 9.8 Å, and the atoms were relaxed in the fixed cell. Each of three unlike sites was calculated.", "An element's sites are numbered in the order in which the structure lists them."], "structure": {"origin_choice": 2, "cell": {"a": 4.189, "b": 5.119, "c": 4.492}, "sites": [["Cu", "2a", 0.25, 0.25, 0.1661], ["Cu", "4e", 0.25, 0.0009, 0.6627], ["Al", "2b", 0.25, 0.75, 0.1632]], "relaxed_in": "r²SCAN", "starting_structure": "a calculated one from the Materials Project"}, "values": {"replaces": "Al", "heat_of_solution_from_its_element_eV": 0.45, "chemical_potential_of_the_replaced_atom_for_that_heat_from_its_element_eV": -0.69, "heat_of_solution_at_saturation_eV": 1.01, "change_of_volume_Å3_per_solute_atom": 3.1}, "ground_state": {"method": "r²SCAN", "program": "dft", "energy_above_hull_meV_per_atom": 0, "magnetic_order": "none"}, "notes_on_the_results": {"notes": ["Its heat of solution on Al is 0.45 eV, counted from black As (space group Cmce, not its usual form). That is for the growth of the host that favours the solute most, with a chemical potential, counted from the element at 0 K, of −0.69 eV for Al, in equilibrium with solid Cu₁₀Al₃ (structure by analogy). The heat would be 0.78 eV on Cu2 and 0.88 eV on Cu1, in the growth that favours each. So those differences needn't be site preferences. The As prefers the site of Al to that of Cu2 by 0.37 eV where the host is grown poorest in Al, and the site of Al to that of Cu2 by 0.24 eV where it is poorest in Cu. At saturation the heat on Al is 1.01 eV, with chemical potentials, counted from the elements at 0 K, of −0.57 eV for As and −0.69 eV for Al, in equilibrium with solid Cu₁₀Al₃ (structure by analogy) and solid AlAs from the Materials Project. That heat depends on how stable solid Cu₁₀Al₃ really is, for which only a predicted structure was used. The higher the heat at saturation, the less dissolves.", "With the As on Al, relaxing moves the nearest atoms: 12 Cu by 0.02 Å outwards. The As stays on the site, and as nearest neighbours has 12 Cu at 2.58 to 2.63 Å. By the cell's stress and the host's bulk modulus, each atom of As would swell the crystal by 3.1 Å³, or 25% of a mean atom's volume. This state has no moments, and no run started with one on the solute.", "On Cu2 the As would change the volume by +6.4 Å³, and has 8 Cu at 2.55 to 2.63 Å and 4 Al at 2.68 to 2.75 Å. On Cu1 it would change the volume by +6.6 Å³, and has 8 Cu at 2.55 to 2.68 Å and 4 Al at 2.65 to 2.71 Å.", "No site between the atoms was calculated. Each cell was relaxed again after the As had been pushed 0.3 Å off its place, so that no symmetry could hold it. That gained no more than 0.02 eV. A lower form may still have been missed. Zero-point motion and the entropy of vibrations are left out."]}, "run_times": {"this_property": ["Choice of a supercell: 3 s on 16 vCPUs (AMD EPYC).", "r²SCAN single point (8 atoms, 1,728 k-points): 33 s on 4 vCPUs (Intel Xeon 6975P-C).", "r²SCAN single point, 8 runs: from 13 s (8 atoms, 1,728 k-points) to 5.5 min (64 atoms, 6×6×6 k-mesh) on 16 vCPUs (AMD EPYC), summing to 21 min.", "r²SCAN relaxation in a fixed cell, 9 runs (64 atoms, 3×3×3 k-mesh): from 60 s (4 steps) to 2.8 min (5 steps) on 16 vCPUs (AMD EPYC), summing to 15 min.", "Together these used 9.5 vCPU-hours.", "Its runs, timed or not, include those on the perfect crystal, but not any shared ones behind its elements' energies and its competing phases."]}}